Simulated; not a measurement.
{"formula": "Li3TaO4", "space_group": "Pmn2_1", "property": "band gap", "method": {"name": "HSE06, without phonons or spin–orbit coupling, but for the values that name the coupling", "program": "dft"}, "notes": ["The change that spin–orbit coupling makes to the gap is from HSE06 made self-consistent with it.", "Coordinates of k are in the reciprocal axes of the conventional cell."], "caution": "The crystal's structure or ground state is in some doubt; see the notes after the results.", "structure": {"cell": {"a": 6.51, "b": 5.605, "c": 4.895}, "sites": [["Li", "2a", 0, 0.187, 0], ["Li", "4b", 0.2456, 0.3397, 0.4984], ["Ta", "2a", 0, 0.8366, 0.5053], ["O", "2a", 0, 0.1542, 0.3977], ["O", "2a", 0, 0.8344, 0.8848], ["O", "4b", 0.2355, 0.6758, 0.3968]], "relaxed_in": "r²SCAN", "starting_structure": "a calculated one from the Alexandria database"}, "values": {"band_gap_eV": 7.03, "gap_type": "indirect", "valence_top_at": "zone-boundary point k = (0.5, 0, 0.5)", "conduction_bottom_at": "Γ", "least_direct_gap_eV": 7.25, "least_direct_gap_at": "Γ", "band_gap_with_spin_orbit_eV": 7.01, "least_direct_gap_with_spin_orbit_eV": 7.25}, "measured": ["Measured on Li3TaO4 (alloy, Fm-3m): band gap 4.65 eV.", "Measured on Li3TaO4 (alloy, Fm-3m): smallest direct gap 4.95 eV (diffuse reflectance)."], "ground_state": {"method": "r²SCAN", "program": "dft", "energy_above_hull_meV_per_atom": 42, "band_gap_eV": 6.04, "band_gap_with_spin_orbit_eV": 6.02, "magnetic_order": "none"}, "notes_on_the_results": {"notes": ["The remaining notes are on the crystal's structure and ground state.", "The crystal lies 42 meV per atom above another structure of this formula, a measured one (COD 2202041) in space group C2/c."], "on_the_method": {"known_error": "In our tests on 35 oxides of early transition metals to which it gave over 4 eV, HSE06's gap was always wider than the measured one, mostly an edge of absorption, by 1.0 eV on average."}}, "run_times": {"this_property": ["HSE06 single point with band energies, 2 runs (16 atoms): 13 s (24 k-points, bands at 1 k-point) and 18 s (36 k-points, bands at 7 k-points) on 16 vCPUs (AMD EPYC).", "HSE06+SOC single point with band energies (16 atoms, 24 k-points, bands at 1 k-point): 79 s on 16 vCPUs (AMD EPYC).", "Together these used 29 vCPU-minutes."]}}